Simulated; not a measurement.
{"series": "Permittivity and gap: Ruddlesden–Popper Ca₄Hf₃O₁₀, as a (001) film under biaxial strain", "what_changes": "the strain", "about": "These values are gathered from the members' own records, and the series may have further members that aren't given here. A pair of members is compared in the methods that have both. The methods disagree on it if two put it in opposite orders, each by more than any stated margin, and it's otherwise too close to tell if one is within that margin. Signs are counted likewise. A percentage is null where the mean size is within the margin. Agreement between methods doesn't show that they're right.", "quantities": [{"quantity": "1000 over the static permittivity normal to the film", "methods_and_checks": ["DFT in VASP at 0 K, in small ordered cells, from structures that the learned potential PET-MAD proposed. Each functional has its own relaxations. A ferroelectric cell's permittivity is that of one frozen domain. So a dopant or strain that makes it more polar can lower it here, and yet raise it at room temperature, by bringing the Curie point nearer. No such permittivity has a check against measurements. Of the checks against measurements that bear on such cells, r²SCAN+rVV10 passed 2 and missed 1, as the members' records say."], "members": [{"member": "−2%", "note": "Its own record lists a doubt.", "r²SCAN+rVV10": 37.9, "PBEsol": 32.1, "LDA": 30.6}, {"member": "0%", "note": "Its own record lists a doubt.", "r²SCAN+rVV10": 46.8, "PBEsol": 41.8, "LDA": 42.5}, {"member": "+2%", "note": "Its own record lists a doubt.", "r²SCAN+rVV10": 52.1, "PBEsol": 47.0, "LDA": 48.7}], "agreement": {"margin": 0.5, "all methods": {"on_each_member's_sign": {"agree": 3, "disagree": 0}, "on_each_pair's_order": {"agree": 3, "disagree": 0}}, "PBEsol against r²SCAN+rVV10": {"on_each_member's_sign": {"agree": 3, "disagree": 0}, "on_each_pair's_order": {"agree": 3, "disagree": 0}, "mean_difference": -5.3, "mean_absolute_difference_as_percent_of_the_mean_size": 11.6, "mean_absolute_difference_in_changes_between_members_as_percent_of_their_mean_size": 5.6}, "LDA against r²SCAN+rVV10": {"on_each_member's_sign": {"agree": 3, "disagree": 0}, "on_each_pair's_order": {"agree": 3, "disagree": 0}, "mean_difference": -5.0, "mean_absolute_difference_as_percent_of_the_mean_size": 11.0, "mean_absolute_difference_in_changes_between_members_as_percent_of_their_mean_size": 27.5}}}, {"quantity": "1000 over the mean static permittivity", "methods_and_checks": ["DFT in VASP at 0 K, in small ordered cells, from structures that the learned potential PET-MAD proposed. Each functional has its own relaxations. A ferroelectric cell's permittivity is that of one frozen domain. So a dopant or strain that makes it more polar can lower it here, and yet raise it at room temperature, by bringing the Curie point nearer. No such permittivity has a check against measurements. Of the checks against measurements that bear on such cells, r²SCAN+rVV10 passed 2 and missed 1, as the members' records say."], "members": [{"member": "−2%", "note": "Its own record lists a doubt.", "r²SCAN+rVV10": 43.3, "PBEsol": 38.5, "LDA": 38.3}, {"member": "0%", "note": "Its own record lists a doubt.", "r²SCAN+rVV10": 44.9, "PBEsol": 40.7, "LDA": 42.8}, {"member": "+2%", "note": "Its own record lists a doubt.", "r²SCAN+rVV10": 40.2, "PBEsol": 35.9, "LDA": 39.2}], "agreement": {"margin": 0.5, "all methods": {"on_each_member's_sign": {"agree": 3, "disagree": 0}, "on_each_pair's_order": {"agree": 2, "disagree": 1}}, "PBEsol against r²SCAN+rVV10": {"on_each_member's_sign": {"agree": 3, "disagree": 0}, "on_each_pair's_order": {"agree": 3, "disagree": 0}, "mean_difference": -4.43, "mean_absolute_difference_as_percent_of_the_mean_size": 10.4, "mean_absolute_difference_in_changes_between_members_as_percent_of_their_mean_size": 12.8}, "LDA against r²SCAN+rVV10": {"on_each_member's_sign": {"agree": 3, "disagree": 0}, "on_each_pair's_order": {"agree": 2, "disagree": 1}, "mean_difference": -2.7, "mean_absolute_difference_as_percent_of_the_mean_size": 6.3, "mean_absolute_difference_in_changes_between_members_as_percent_of_their_mean_size": 85.1}}}, {"quantity": "the permittivity between fields of ±1 MV/cm normal to the film", "methods_and_checks": ["DFT in VASP at 0 K, in small ordered cells, from structures that the learned potential PET-MAD proposed. Each functional has its own relaxations. For such cells it has no check against measurements."], "members": [{"member": "−2%", "note": "Its own record lists a doubt.", "r²SCAN+rVV10": 26.3, "PBEsol": 31.0, "LDA": 32.4}, {"member": "0%", "note": "Its own record lists a doubt.", "r²SCAN+rVV10": 21.5, "PBEsol": 23.9, "LDA": 23.6}, {"member": "+2%", "note": "Its own record lists a doubt.", "r²SCAN+rVV10": 19.2, "PBEsol": 21.3, "LDA": 20.6}], "agreement": {"margin": 0.8, "all methods": {"on_each_member's_sign": {"agree": 3, "disagree": 0}, "on_each_pair's_order": {"agree": 3, "disagree": 0}}, "PBEsol against r²SCAN+rVV10": {"on_each_member's_sign": {"agree": 3, "disagree": 0}, "on_each_pair's_order": {"agree": 3, "disagree": 0}, "mean_difference": 3.07, "mean_absolute_difference_as_percent_of_the_mean_size": 13.7, "mean_absolute_difference_in_changes_between_members_as_percent_of_their_mean_size": 36.6}, "LDA against r²SCAN+rVV10": {"on_each_member's_sign": {"agree": 3, "disagree": 0}, "on_each_pair's_order": {"agree": 3, "disagree": 0}, "mean_difference": 3.2, "mean_absolute_difference_as_percent_of_the_mean_size": 14.3, "mean_absolute_difference_in_changes_between_members_as_percent_of_their_mean_size": 66.2}}}, {"quantity": "the gap, in eV", "methods_and_checks": ["DFT in VASP at 0 K, in small ordered cells, from structures that the learned potential PET-MAD proposed. Each functional has its own relaxations, but for the hybrids and any G₀W₀, which are on the r²SCAN+rVV10 structures. Of the checks against measurements that bear on such cells, HSE06 passed 1 and missed none, as the members' records say."], "members": [{"member": "−2%", "note": "Its own record lists a doubt.", "r²SCAN+rVV10": 5.08, "PBEsol": 4.47, "LDA": 4.44, "HSE06": 6.23, "dielectric-dependent hybrid": 6.82}, {"member": "0%", "note": "Its own record lists a doubt.", "r²SCAN+rVV10": 5.08, "PBEsol": 4.47, "LDA": 4.45, "HSE06": 6.2, "dielectric-dependent hybrid": 6.8}, {"member": "+2%", "note": "Its own record lists a doubt.", "r²SCAN+rVV10": 4.87, "PBEsol": 4.27, "LDA": 4.25, "HSE06": 6.0, "dielectric-dependent hybrid": 6.61}], "agreement": {"margin": 0.02, "all methods": {"on_each_member's_sign": {"agree": 3, "disagree": 0}, "on_each_pair's_order": {"agree": 2, "disagree": 0, "too_close_to_tell": 1}}, "PBEsol against r²SCAN+rVV10": {"on_each_member's_sign": {"agree": 3, "disagree": 0}, "on_each_pair's_order": {"agree": 2, "disagree": 0, "too_close_to_tell": 1}, "mean_difference": -0.607, "mean_absolute_difference_as_percent_of_the_mean_size": 12.1, "mean_absolute_difference_in_changes_between_members_as_percent_of_their_mean_size": 4.8}, "LDA against r²SCAN+rVV10": {"on_each_member's_sign": {"agree": 3, "disagree": 0}, "on_each_pair's_order": {"agree": 2, "disagree": 0, "too_close_to_tell": 1}, "mean_difference": -0.63, "mean_absolute_difference_as_percent_of_the_mean_size": 12.6, "mean_absolute_difference_in_changes_between_members_as_percent_of_their_mean_size": 9.5}, "HSE06 against r²SCAN+rVV10": {"on_each_member's_sign": {"agree": 3, "disagree": 0}, "on_each_pair's_order": {"agree": 2, "disagree": 0, "too_close_to_tell": 1}, "mean_difference": 1.13, "mean_absolute_difference_as_percent_of_the_mean_size": 22.6, "mean_absolute_difference_in_changes_between_members_as_percent_of_their_mean_size": 14.3}, "dielectric-dependent hybrid against r²SCAN+rVV10": {"on_each_member's_sign": {"agree": 3, "disagree": 0}, "on_each_pair's_order": {"agree": 2, "disagree": 0, "too_close_to_tell": 1}, "mean_difference": 1.73, "mean_absolute_difference_as_percent_of_the_mean_size": 34.6, "mean_absolute_difference_in_changes_between_members_as_percent_of_their_mean_size": 9.5}}}]}